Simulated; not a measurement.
{"formula": "YPdZn4", "space_group": "Cmcm", "property": "orbital make-up of the electronic states", "method": {"name": "r²SCAN, with Löwdin's projections of the states", "program": "our DFT code", "known_error": "In our tests on 61 crystals, our DFT code and VASP agreed within 0.05 eV on a centre and 1 point on a share nine times in ten, but another choice of orbitals often changes a share by 10 to 60% of itself, and typically moves a centre by 0.1 eV, or by 0.3 for an early metal's d and 0.7 for a metal's p."}, "notes": ["Our DFT code projects the states on free atoms' orbitals, made orthogonal by Löwdin's method, and our own script averages over energy, so counts and shares are approximate.", "A shell's centre is the mean energy of the middle 80% of its filled states, over all its element's atoms, and its marks are the means around their 10% and 90% points. Its count includes its share of the bonds, so a formally empty shell has one too.", "In our tests against measurement (in arXiv:1505.05245 and arXiv:2007.11150), r²SCAN put the d states of Zn and Cd 1.6 to 3.2 eV too high.", "Energies are from the Fermi level, and states are counted down to −12 eV, or −17 for Y 4d and Zn 3d. A shell may have gaps between its marks, so its centre is a mean and needn't be a level. Weight in a distant band can pull a mark far out, and the centre too.", "Densities of states are of both spins, and are converged to about 5%, except beside narrow peaks and in dips. Those at the Fermi level are averaged over about 0.1 eV, so beside a steep edge they take in its tail.", "The d shell of Y is wide enough to take in part of the neighbours' states, so its weight in the filled states and at the Fermi level can be too high."], "caution": "Some of these results are doubtful; see the notes after them.", "structure": {"cell": {"a": 4.03, "b": 15.723, "c": 6.558}, "sites": [["Y", "4c", 0, 0.3802, 0.25], ["Pd", "4c", 0, 0.7335, 0.25], ["Zn", "4a", 0, 0, 0], ["Zn", "4c", 0, 0.5702, 0.25], ["Zn", "8f", 0, 0.1692, 0.0589]], "relaxed_in": "r²SCAN", "starting_structure": "a calculated one from the Alexandria database"}, "values": {"filled_shells": {"Y 4d": {"electrons_per_atom": 2.7, "centre_eV": -2.06, "lower_mark_eV": -6.0, "upper_mark_eV": -0.2}, "Pd 4d": {"electrons_per_atom": 9.5, "centre_eV": -3.44, "lower_mark_eV": -5.2, "upper_mark_eV": -2.2}, "Zn 3d": {"electrons_per_atom": 10.0, "centre_eV": -7.36, "lower_mark_eV": -7.8, "upper_mark_eV": -6.9}}, "states_at_the_fermi_level_per_eV_per_atom": 0.46, "mean_states_per_eV_per_atom_in_ranges_from_the_fermi_level": {"−1.5 to 0 eV": 0.42, "−0.3 to 0 eV": 0.5, "0 to 0.3 eV": 0.51, "0 to 1.5 eV": 0.37}, "shares_at_the_fermi_level_percent": {"Y 4d": 42, "Pd 4d": 5, "Zn 3d": 1, "the rest": 52}, "states_at_the_fermi_level_per_eV_per_atom_of_its_element": {"Y 4d": 1.16, "Pd 4d": 0.14, "Zn 3d": 0.009}}, "ground_state": {"method": "r²SCAN", "program": "our DFT code", "energy_above_hull_meV_per_atom": 105, "magnetic_order": "none"}, "notes_on_the_results": {"notes": ["Within 1.5 eV of the Fermi level the density of states, per eV and atom and averaged over about 0.1 eV, is highest (0.52) at −0.25 eV. It stays above half of that from −2.12 to +1.08 eV, which reaches beyond those 1.5 eV. Within 1.5 eV of the Fermi level it is lowest (0.25) at +1.15 eV.", "The rest of the states lies in shells that aren't named, such as most elements' outer s, or in no orbital, as between the atoms. At the Fermi level it is so large that the named shells are a poor description. Most metals' empty p shells aren't projected on, so their neighbours' counts and shares take in part of that weight."]}, "run_times": {"this_property": ["Our DFT code, r²SCAN single point with density of states (12 atoms, 486 k-points, 2,890-point k-mesh for the density of states): 81 s on 16 vCPUs (Intel Xeon)."]}}